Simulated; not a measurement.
{"formula": "Cu2Al2TeSe3", "space_group": "C2", "property": "Seebeck coefficient against doping and temperature", "of": {"carriers": "holes"}, "method": {"name": "Boltzmann equation at a constant relaxation time, on r²SCAN's bands with spin–orbit coupling", "program": "The DFT code and BoltzTraP2 26.3.1"}, "notes": ["BoltzTraP2 interpolated the bands from 295 k-points that symmetry leaves distinct, and misses further points near the edges by about 2 meV.", "Each mass is that of one parabolic band with as many holes and the same conductivity or Seebeck coefficient.", "The values without an axis are for grains of all orientations side by side. In so low a symmetry the axes are the conductivity's principal ones, which are found anew at each doping and temperature.", "While one sign of carrier conducts, the coefficient depends on how the relaxation time changes with energy, and not on its length. The second set of values has scattering in proportion to the density of states, which in doped crystals missed measurements by more, nearly always falling short, and sometimes had the wrong sign.", "Doping only moves the Fermi level in the static crystal's bands, which is crude at 10²¹ per cm³. Phonon drag and polarons are left out, and whether the crystal can be so doped or so heated isn't calculated.", "The remaining notes are on the crystal's structure and ground state.", "r²SCAN puts Cu's and Ag's filled d levels too high, so such a compound's gap is typically 0.6 to 1.1 eV too narrow, and can close."], "caution": "Some of these results are doubtful; see the notes after them.", "structure": {"cell": {"a": 12.59, "b": 5.707, "c": 5.71, "beta": 116.33}, "sites": [["Cu", "4c", 0.1308, 0, 0.8678], ["Al", "4c", 0.1294, 0.5241, 0.3908], ["Te", "2a", 0, 0.2559, 0], ["Se", "2b", 0, 0.7636, 0.5], ["Se", "4c", 0.25, 0.2647, 0.746]], "relaxed_in": "r²SCAN", "starting_structure": "a calculated one from the Open Quantum Materials Database"}, "values": {"net_doping_per_cm3": [1e+18, 1e+19, 1e+20, 1e+21], "seebeck_coefficient_microvolt_per_K": {"300 K": [476, 287, 148, 79], "600 K": [647, 451, 271, 140], "900 K": [738, 542, 349, 181]}, "seebeck_coefficient_with_scattering_by_density_of_states_microvolt_per_K": {"300 K": [368, 181, 51, 2], "600 K": [506, 310, 134, 29], "900 K": [573, 399, 210, 66]}, "seebeck_coefficient_by_axis_microvolt_per_K": {"best conducting": {"300 K": [456, 268, 130, 69], "600 K": [620, 424, 247, 126], "900 K": [716, 519, 328, 168]}, "second": {"300 K": [497, 307, 157, 77], "600 K": [656, 460, 277, 142], "900 K": [744, 548, 354, 185]}, "third": {"300 K": [501, 312, 172, 93], "600 K": [684, 487, 304, 156], "900 K": [764, 567, 372, 192]}}, "conductivity_over_relaxation_time_1e18_per_ohm_m_s": {"300 K": [0.037, 0.35, 2.9, 21], "600 K": [0.026, 0.26, 2.4, 19], "900 K": [0.02, 0.2, 1.9, 16]}, "conductivity_over_relaxation_time_by_axis_1e18_per_ohm_m_s": {"best conducting": {"300 K": [0.059, 0.56, 4.1, 24], "600 K": [0.035, 0.34, 3.1, 21], "900 K": [0.023, 0.23, 2.2, 18]}, "second": {"300 K": [0.03, 0.3, 2.8, 20], "600 K": [0.024, 0.24, 2.3, 19], "900 K": [0.019, 0.19, 1.9, 16]}, "third": {"300 K": [0.02, 0.2, 1.9, 19], "600 K": [0.019, 0.19, 1.9, 18], "900 K": [0.017, 0.17, 1.7, 15]}}, "undoped_seebeck_coefficient_microvolt_per_K": {"900 K": -556}, "undoped_seebeck_coefficient_with_scattering_by_density_of_states_microvolt_per_K": {"900 K": -741}, "undoped_seebeck_coefficient_by_axis_microvolt_per_K": {"best conducting": {"900 K": -518}, "second": {"900 K": -565}, "third": {"900 K": -587}}, "undoped_conductivity_over_relaxation_time_1e18_per_ohm_m_s": {"900 K": 0.0014}, "undoped_conductivity_over_relaxation_time_by_axis_1e18_per_ohm_m_s": {"best conducting": {"900 K": 0.0014}, "second": {"900 K": 0.0014}, "third": {"900 K": 0.0014}}, "undoped_carriers_of_each_sign_per_cm3": {"900 K": 9500000000000000.0}, "fermi_level_below_the_valence_band_top_eV": {"300 K": [-0.07, -0.01, 0.07, 0.22], "600 K": [-0.23, -0.11, 0.02, 0.18], "900 K": [-0.43, -0.25, -0.07, 0.14]}, "conductivity_mass_in_electron_masses": {"300 K": [0.77, 0.8, 0.97, 1.3], "600 K": [1.1, 1.1, 1.2, 1.5], "900 K": [1.4, 1.4, 1.5, 1.7]}, "seebeck_mass_in_electron_masses": {"300 K": [0.87, 0.92, 1.3, 2.7], "600 K": [1.6, 1.7, 1.9, 2.8], "900 K": [2.2, 2.3, 2.3, 2.7]}, "highest_power_factor_over_relaxation_time_1e10_W_per_m_K2_s": {"300 K": 13, "600 K": 38, "900 K": 54}, "doping_at_that_power_factor_per_cm3": {"300 K": 1e+21, "600 K": 1e+21, "900 K": 1e+21}, "seebeck_coefficient_at_that_power_factor_microvolt_per_K": {"300 K": 79, "600 K": 140, "900 K": 181}, "with_a_coefficient_of_at_least_100_microvolt_per_K": {"highest_power_factor_over_relaxation_time_1e10_W_per_m_K2_s": {"300 K": 9.3}, "doping_at_that_power_factor_per_cm3": {"300 K": 4e+20}, "seebeck_coefficient_at_that_power_factor_microvolt_per_K": {"300 K": 101}}, "gap_of_these_bands_eV": 1.34}, "ground_state": {"method": "r²SCAN", "program": "dft", "energy_above_hull_meV_per_atom": 16, "magnetic_order": "none"}, "notes_on_the_results": {"notes": ["The bands have a gap of 1.34 eV, against a gap of 1.38 eV without spin–orbit coupling.", "Within 0.3 eV of their top, the valence bands have maxima at Γ (one valley), at Γ (one valley, 0.10 eV lower) and at Γ (one valley, 0.28 eV lower).", "At 900 K and light doping, the undoped crystal's own electrons and holes shrink the second set's values, which then hang on the gap.", "The undoped values hang on the gap, and the coefficient above all on the assumption that electrons and holes have the same relaxation time. At 900 K they hold only for a perfect crystal, since a real one's defects can outnumber so few carriers. At 300 and 600 K the gap is too wide for the sums to give them.", "The highest power factor is sought among the dopings of 10¹⁷ to 10²¹ per cm³ that give the coefficient the carriers' own sign, and leave the Fermi level within 0.5 eV of the gap. At 300, 600 and 900 K it is still rising at one of those limits. At 300 K its coefficient is under 100 μV/K in size, so the carriers' own conduction of heat would leave a poor thermoelectric."], "on_the_method": {"known_error": "In our only tests with gaps over 1 eV in r²SCAN, on three oxides and TiCoSb, whose gaps reach 2.2 eV, it fell short of all 14 measured coefficients, typically by a third."}}, "run_times": {"this_property": ["r²SCAN+SOC single point with band energies, 3 runs (8 atoms, 48 k-points): from 24 s (bands at 58 k-points) to 52 s (bands at 151 k-points) on 16 vCPUs (AMD EPYC), summing to 1.9 min.", "r²SCAN+SOC single point with band energies (8 atoms, 48 k-points, bands at 5 k-points): 36 s on 4 vCPUs (AMD EPYC).", "BoltzTraP2, band interpolation and Boltzmann transport (8 atoms, 16 bands, 295 irreducible k-points): 22 s on 4 vCPUs (Intel Xeon).", "BoltzTraP2, band interpolation and search for valleys (8 atoms, 16 bands, 295 irreducible k-points): 17 s on 4 vCPUs (Intel Xeon).", "Together these used 35 vCPU-minutes."]}}